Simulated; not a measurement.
{"series": "Capture at the levels of Au_i in α-Al₂O₃", "what_changes": "the charge", "about": "These values are gathered from the members' own records, and the series may have further members that aren't given here. A pair of members is compared in the methods that have both. The methods disagree on it if two put it in opposite orders, each by more than any stated margin, and it's otherwise too close to tell if one is within that margin. Signs are counted likewise. A percentage is null where the mean size is within the margin. Agreement between methods doesn't show that they're right.", "quantities": [{"quantity": "the level above the valence band, in eV", "methods_and_checks": ["DFT, in supercells of 120 to 224 sites, with the screened hybrid HSE06, r²SCAN with 1/ε∞ of exact exchange (DD-r²SCAN), the middle-range hybrid HISS and plain r²SCAN. Each has its own band edges and its own curves, along the line between the two charges' minima. A small v is a vacancy. HSE06's levels passed their lab check, missing 55 measured ones, mostly in Si, Ge and GaN, by 0.13 eV on average (10% of the gap), while HISS's and r²SCAN's failed it. HSE06's differences within a host missed by 0.14 eV, nearly their own mean size, its only three in oxides were about 0.4 eV too shallow, and no gate oxide or silicon nitride was checked."], "members": [{"member": "(+5/+4)", "note": "+4 is never the stable charge. Its own record has further notes. It's outside the gap in r²SCAN. The search for starts, in HSE06 or r²SCAN, met a state well under its own lowest Au_i(+5), at this charge or another, in which the host had rearranged further or another defect had formed. That state wasn't taken as a start. The search for starts, in HSE06 or r²SCAN, met a state well under its own lowest Au_i(+4), at this charge or another, in which the host had rearranged further or another defect had formed. That state wasn't taken as a start.", "HSE06": 0.2, "DD-r²SCAN": 1.06, "HISS": 0.71, "r²SCAN": -0.48}, {"member": "(0/-1)", "note": "0 is never the stable charge. Its own record has further notes.", "HSE06": 5.43, "DD-r²SCAN": 6.56, "HISS": 6.16, "r²SCAN": 4.6}], "agreement": {"margin": 0.03, "all methods": {"on_each_member's_sign": {"agree": 1, "disagree": 1}, "on_each_pair's_order": {"agree": 1, "disagree": 0}}, "DD-r²SCAN against HSE06": {"on_each_member's_sign": {"agree": 2, "disagree": 0}, "on_each_pair's_order": {"agree": 1, "disagree": 0}, "mean_difference": 0.995, "mean_absolute_difference_as_percent_of_the_mean_size": 35.3, "mean_absolute_difference_in_changes_between_members_as_percent_of_their_mean_size": 5.2}, "HISS against HSE06": {"on_each_member's_sign": {"agree": 2, "disagree": 0}, "on_each_pair's_order": {"agree": 1, "disagree": 0}, "mean_difference": 0.62, "mean_absolute_difference_as_percent_of_the_mean_size": 22.0, "mean_absolute_difference_in_changes_between_members_as_percent_of_their_mean_size": 4.2}, "r²SCAN against HSE06": {"on_each_member's_sign": {"agree": 1, "disagree": 1}, "on_each_pair's_order": {"agree": 1, "disagree": 0}, "mean_difference": -0.755, "mean_absolute_difference_as_percent_of_the_mean_size": 26.8, "mean_absolute_difference_in_changes_between_members_as_percent_of_their_mean_size": 2.9}}}, {"quantity": "the mean of the two charges' relaxation energies, in eV", "methods_and_checks": ["DFT, in supercells of 120 to 224 sites, with the screened hybrid HSE06, r²SCAN with 1/ε∞ of exact exchange (DD-r²SCAN), the middle-range hybrid HISS and plain r²SCAN. Each has its own band edges and its own curves, along the line between the two charges' minima. A small v is a vacancy. These missed their lab check: 20 in HSE06, mostly in GaN, were too large by 0.17 eV on average (53% of their mean), as an offset and not a factor, though changes within a host were good to 28%."], "members": [{"member": "(+5/+4)", "note": "+4 is never the stable charge. Its own record has further notes. r²SCAN's rests on an extended curve.", "HSE06": 1.5, "DD-r²SCAN": 1.65, "HISS": 1.66, "r²SCAN": 1.25}, {"member": "(0/-1)", "note": "0 is never the stable charge. Its own record has further notes.", "HSE06": 1.58, "DD-r²SCAN": 1.73, "HISS": 1.76, "r²SCAN": 1.49}], "agreement": {"margin": 0.03, "all methods": {"on_each_member's_sign": {"agree": 2, "disagree": 0}, "on_each_pair's_order": {"agree": 1, "disagree": 0}}, "DD-r²SCAN against HSE06": {"on_each_member's_sign": {"agree": 2, "disagree": 0}, "on_each_pair's_order": {"agree": 1, "disagree": 0}, "mean_difference": 0.15, "mean_absolute_difference_as_percent_of_the_mean_size": 9.7, "mean_absolute_difference_in_changes_between_members_as_percent_of_their_mean_size": 0.0}, "HISS against HSE06": {"on_each_member's_sign": {"agree": 2, "disagree": 0}, "on_each_pair's_order": {"agree": 1, "disagree": 0}, "mean_difference": 0.17, "mean_absolute_difference_as_percent_of_the_mean_size": 11.0, "mean_absolute_difference_in_changes_between_members_as_percent_of_their_mean_size": 25.0}, "r²SCAN against HSE06": {"on_each_member's_sign": {"agree": 2, "disagree": 0}, "on_each_pair's_order": {"agree": 1, "disagree": 0}, "mean_difference": -0.17, "mean_absolute_difference_as_percent_of_the_mean_size": 11.0, "mean_absolute_difference_in_changes_between_members_as_percent_of_their_mean_size": 200.0}}}]}